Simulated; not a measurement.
{"formula": "Ca2Ni3O8", "space_group": "C2/m", "property": "lattice thermal conductivity", "of": {"temperature_K": 300}, "method": {"name": "the phonons' Boltzmann equation with three-phonon, four-phonon and isotope scattering, and wave-like tunnelling between branches, on forces from r²SCAN+U", "program": "The DFT code, phono3py 4.13 and FourPhonon 1.3, with our own scripts for the force constants", "known_error": "In our test of r²SCAN near 300 K on 44 crystals that are bonded in three dimensions, it lay typically 13% above single crystals' measured values and 50% above polycrystals', and one in ten was off by a factor of 2."}, "notes": ["The crystal is taken as perfectly ordered, and any mixing of its elements on one kind of site, as in a solid solution, would usually lower the conductivity, and greatly if their masses differ widely.", "The conductivity is a mean over directions, for the perfect lattice as it is at 0 K, whether or not that survives to this temperature.", "The force constants were fitted to the forces in 108 randomly displaced supercells, with Born charges found by perturbation theory with r²SCAN+U.", "The strongest bonds set the cubic forces' share, which says little of a loosely held atom.", "The carriers' medians are weighted by the heat that each mode carries, and that of the free path needn't be the product of the other two. These medians follow whichever modes still carry the heat, so more scattering can raise them.", "Branches are counted from the lowest at each wavevector.", "The phonons' mesh has 630 wavevectors, and a listed mode's share of the heat is that of all its equivalent wavevectors together. The modes nearest Γ also stand for the longer waves that the mesh misses, so their shares, and those of the lowest frequencies, depend on the mesh.", "Tunnelling between branches is in the conductivity, and is left out of the shares of the heat and of the medians.", "The grains' walls are taken to scatter every phonon. The values by axis within one grain have the bulk crystal's tunnelling.", "An element's sites are numbered in the order in which the structure lists them.", "Wavevectors q are in the reciprocal axes of the conventional cell.", "The remaining notes are on the crystal's structure and ground state.", "In a compound of low-spin Fe, Co or Ni without moments, the gap in r²SCAN+U can be too wide as well as too narrow."], "caution": "The crystal's structure or ground state is in some doubt; see the notes after the results.", "values": {"conductivity_W_per_m_K": 20, "conductivity_by_axis_W_per_m_K": {"a": 15, "b": 21, "c": 24}, "principal_conductivities_W_per_m_K": [15, 21, 24], "isotopically_pure_conductivity_W_per_m_K": 20, "conductivity_in_100_nm_grains_W_per_m_K": 11, "conductivity_by_axis_within_one_100_nm_grain_W_per_m_K": {"a": 8.3, "b": 12, "c": 13}, "frequency_below_which_heat_is_carried_in_100_nm_grains_cm-1": {"50%": 122, "90%": 269}, "percent_of_heat_by_the_lowest_three_branches_in_100_nm_grains": 67, "lattice_thermal_diffusivity_mm2_per_s": 7.4, "isochoric_heat_capacity_MJ_per_m3_K": 2.68, "heat_carriers": {"median_free_path_nm": 72, "median_speed_km_per_s": 3.9, "median_lifetime_ps": 16, "percent_of_heat_capacity_that_carries_half_the_heat": 1.1}, "frequency_below_which_heat_is_carried_cm-1": {"50%": 87, "90%": 220}, "percent_of_heat_by_frequency_cm-1": {"0 to 50": 20, "50 to 100": 37, "100 to 150": 21, "150 to 200": 10, "200 to 250": 5, "250 to 300": 3, "over 300": 4}, "percent_of_heat_by_branch": {"1": 22, "2": 29, "3": 29, "4": 5, "5": 3, "6": 1, "7 to 39": 11}, "modes_that_carry_the_most_heat": [{"branch": 3, "at": "q = (0, 1/7, 0)", "equivalent_wavevectors": 2, "frequency_cm-1": 61, "speed_km_per_s": 7.1, "lifetime_ps": 56, "percent_of_heat": 2.8}, {"branch": 3, "at": "q = (1/5, 0, 0)", "equivalent_wavevectors": 2, "frequency_cm-1": 46, "speed_km_per_s": 7.0, "lifetime_ps": 76, "percent_of_heat": 2.5}, {"branch": 3, "at": "q = (0, 1/7, 1/9)", "equivalent_wavevectors": 4, "frequency_cm-1": 87, "speed_km_per_s": 7.3, "lifetime_ps": 28, "percent_of_heat": 2.2}, {"branch": 3, "at": "q = (0, 0, 1/9)", "equivalent_wavevectors": 2, "frequency_cm-1": 60, "speed_km_per_s": 7.3, "lifetime_ps": 48, "percent_of_heat": 2.2}, {"branch": 3, "at": "q = (1/5, 1/7, −1/9)", "equivalent_wavevectors": 4, "frequency_cm-1": 85, "speed_km_per_s": 7.0, "lifetime_ps": 29, "percent_of_heat": 2.1}, {"branch": 3, "at": "q = (1/5, 1/7, 0)", "equivalent_wavevectors": 4, "frequency_cm-1": 71, "speed_km_per_s": 6.8, "lifetime_ps": 28, "percent_of_heat": 2.0}, {"branch": 1, "at": "q = (1/5, 1/7, 0)", "equivalent_wavevectors": 4, "frequency_cm-1": 41, "speed_km_per_s": 4.2, "lifetime_ps": 69, "percent_of_heat": 1.9}, {"branch": 1, "at": "q = (1/5, 0, −1/9)", "equivalent_wavevectors": 2, "frequency_cm-1": 29, "speed_km_per_s": 3.9, "lifetime_ps": 130, "percent_of_heat": 1.7}], "heat_capacity_weighted_anharmonic_linewidth_percent_of_frequency": 0.64, "cubic_forces_at_classical_thermal_displacements_percent_of_harmonic": 14, "four_phonon_percent_of_heat_carrying_phonons_scattering": 2, "tunnelling_percent_of_conductivity": 1}, "structure": {"cell": {"a": 10.895, "b": 5.728, "c": 4.875, "beta": 109.3}, "sites": [["Ca", "4i", 0.2767, 0, 0.8336], ["Ni", "2a", 0, 0, 0], ["Ni", "4h", 0, 0.2528, 0.5], ["O", "4i", 0.0944, 0, 0.3994], ["O", "4i", 0.3989, 0, 0.5386], ["O", "8j", 0.0987, 0.2231, 0.8891]], "relaxed_in": "r²SCAN+U (U = 2.4 eV on Ni)", "starting_structure": "a calculated one from the Materials Project"}, "ground_state": {"method": "r²SCAN+U", "program": "dft", "energy_above_hull_meV_per_atom": 29, "magnetic_order": "none"}, "notes_on_the_results": {"notes": ["The direction of the lowest principal value lies 7° from the normal to b and c.", "The conductivity would be 3% higher without four-phonon scattering, and 1% lower in the relaxation-time approximation.", "Our own correction for the longest sound waves, which phono3py's mesh samples poorly, gives 13% of the conductivity.", "By the fitted force constants, the lowest optical mode at Γ is 200 cm⁻¹, moving the atoms mostly along b, with 63% of its kinetic energy on Ca, 23% on Ni (23% on Ni2) and 15% on O; and the lowest mode of the waves that double the cell, at the zone-boundary point q = (1, 0, 0), is 76 cm⁻¹, moving the atoms mostly along b, with 59% of its kinetic energy on Ni (42% on Ni2 and 16% on Ni1) and 38% on O (13% on O3 and 13% on O2).", "A separate calculation of its harmonic spectrum, by frozen waves, found no imaginary mode at its own wavevectors.", "The remaining notes are on the crystal's structure and ground state.", "Learned potentials relaxed some other structures of this formula and put them higher, and DFT didn't calculate them, so one may still be lower."]}, "run_times": {"this_property": ["Drawing of randomly displaced supercells: 2 s on 4 vCPUs (Intel Xeon).", "r²SCAN+U single point, 104 runs: from 9 s (39 atoms, 18 k-points) to 32 s (65 atoms, 3×3×3 k-mesh) on 16 vCPUs (AMD EPYC), summing to 27 min.", "r²SCAN+U single point, 8 runs: from 24 s (52 atoms, 9 k-points) to 31 s (39 atoms, 16 k-points) on 4 vCPUs (AMD EPYC), summing to 3.7 min.", "r²SCAN+U DFPT permittivity and Born charges with their ground state (13 atoms, 189 k-points, 320-point k-mesh for the field's response in a reduced basis): 4.8 min on 16 vCPUs (AMD EPYC).", "phono3py and FourPhonon, phonon Boltzmann transport with three-phonon scattering and randomly sampled four-phonon processes, after a fit of force constants to given forces (13 atoms, 630 three-phonon q-points): 5.1 min on 16 vCPUs (AMD EPYC).", "Together these used 10 vCPU-hours."]}}